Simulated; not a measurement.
{"material": "Al0.75Sc0.25N with P on 8.33% of the anion sites, stress-free", "series": ["Wurtzites with 4 P on anion sites, in a cell of 48 formula units, stress-free: the host changes", "Al0.75Sc0.25N with n P on anion sites, in a cell of 48 formula units, stress-free: the number n changes"], "method": "Plane-wave PAW DFT in our DFT code, with static nuclei, in a neutral periodic cell of 48 formula units, Al36Sc12P4N44. Structures were searched with the learned potential PET-MAD, which also proposed the steps, and relaxed on r²SCAN+rVV10's forces at the k-point (¼, ¼, ¼). Values in r²SCAN, PBEsol and LDA are each relaxed again in that functional, on its own lattice, and HSE06's are single points on the r²SCAN+rVV10 structures. Energies, gaps and charges are taken on four k-points that include Γ, after a search for lower electronic states, which also tries spin in the main method, and in the others if the gap is narrow. A gap is between the last filled and the first empty level there, a defect's included. The smooth cutoff is centred at 570 eV, or 510 eV in HSE06. The cell's size and c/a are free, and it keeps its hexagonal or cubic shape. The cations are in one fixed quasi-random arrangement. Coordinations are Hoppe's effective ones, with their weighted bond lengths. PET-MAD tried each compensating vacancy or guest anion on each site in turn, separately in each stress-free phase. The layered structure is the wurtzite's own cell, relaxed with each column's mean buckling held at zero, so it needn't be a minimum. Rock salt and zinc blende have a quasi-random arrangement of their own. Two cells' levels are lined up by the mean electrostatic potential at their N atoms. There is no vibrational, surface or interface energy.", "known_errors": ["The checks against measurements give mean differences, for r²SCAN+rVV10 unless another method is named. Our marks were set beforehand. A value's is in brackets, and changes between compositions or stresses have to be within 50% of their size, with 80% going the right way.", "The lattice constant a, against AlScN and GaScN films: 0.8% off on 13 values (mark 1%); the changes are 31% off; 9 of 9 go the right way. This met our marks.", "The ratio c/a, against AlScN, AlBN, GaScN and ZnMgO films: 0.9% off on 20 values (mark 1.5%); the changes are 33% off; 12 of 12 go the right way. This met our marks.", "The HSE06 gap, against AlScN, AlBN, AlYN and ZnMgO films: 12% off on 13 values (mark 10%); the changes are 39% off; 7 of 8 go the right way. This missed our marks.", "The dopant's share past which rock salt is lower than wurtzite, against where it first appears in films: 33% off on 4 values (mark 25%). This missed our marks. It's 49% against 35 to 40% in AlScN, 37% against 58% in ZnMgO, and 19% against 30% in AlCrN.", "Other dopants weren't checked, nor the effects of vacancies or strain.", "VASP's r²SCAN+rVV10 differs by 1% on 7 energies (of 339 meV per formula unit on average).", "In undoped crystals, on 33 energies (of 350 meV per formula unit on average), the differences from the RPA are 3% for r²SCAN+rVV10, 5% for r²SCAN, 9% for PBEsol, 6% for LDA and 4% for HSE06.", "A doped cell's stress-free phases are searched twice, the second time harder. So a lower form may remain.", "Another quasi-random arrangement of the dopants changed 36 energies between phases by 5% on average, and 27 meV per formula unit at most."], "energy_over_the_wurtzite_phase_meV_per_formula_unit": {"layered hexagonal (held flat)": {"r²SCAN+rVV10": 216.3, "r²SCAN": 224.6, "PBEsol": 172.5, "LDA": 169.1, "HSE06": 215.5, "methods_agree_on_the_sign": "yes"}, "rock salt": {"r²SCAN+rVV10": 293.7, "r²SCAN": 330.9, "PBEsol": 202.8, "LDA": 190.6, "HSE06": 296.0, "methods_agree_on_the_sign": "yes"}, "zinc blende": {"r²SCAN+rVV10": 110.2, "r²SCAN": 108.6, "PBEsol": 104.2, "LDA": 109.5, "HSE06": 111.0, "methods_agree_on_the_sign": "yes"}}, "lowest_of_these": {"r²SCAN+rVV10": "wurtzite", "r²SCAN": "wurtzite", "PBEsol": "wurtzite", "LDA": "wurtzite", "HSE06": "wurtzite"}, "changes": {"from": "AlN with Sc on 25% of the cation sites, stress-free", "the layered hexagonal (held flat) phase's energy over the wurtzite phase's, in meV per formula unit": {"r²SCAN+rVV10": 104.7, "r²SCAN": 102.3, "PBEsol": 97.7, "LDA": 102.7, "HSE06": 105.8, "methods_agree_on_the_sign": "yes"}, "the rock salt phase's energy over the wurtzite phase's, in meV per formula unit": {"r²SCAN+rVV10": 136.0, "r²SCAN": 128.5, "PBEsol": 128.3, "LDA": 137.2, "HSE06": 135.7, "methods_agree_on_the_sign": "yes"}, "the zinc blende phase's energy over the wurtzite phase's, in meV per formula unit": {"r²SCAN+rVV10": 10.4, "r²SCAN": 9.7, "PBEsol": 10.8, "LDA": 13.0, "HSE06": 7.3, "methods_agree_on_the_sign": "yes"}, "the wurtzite phase's gap, in eV": {"r²SCAN+rVV10": -1.74, "r²SCAN": -1.75, "PBEsol": -1.65, "LDA": -1.69, "HSE06": -1.99, "methods_agree_on_the_sign": "yes"}, "the wurtzite phase's last filled and first empty levels, in eV": {"HSE06": [1.2, -0.79]}}, "phases": {"wurtzite": {"search": "PET-MAD relaxed 251 starts, of which 251 kept this phase, and r²SCAN+rVV10 refined 18.", "r²SCAN+rVV10": {"a_A": 3.29, "c_A": 5.038, "c_over_a": 1.531, "mean_u": 0.396, "least_and_most_buckling_of_a_column_A": [0.12, 0.65], "volume_per_cation_site_A3": 23.62, "by_element": {"Al": {"coordination": 3.8, "bond_A": 1.909, "bader_charge_e": 2.48}, "Sc": {"coordination": 3.8, "bond_A": 2.114, "bader_charge_e": 1.88}, "N": {"coordination": 3.8, "bond_A": 1.934, "bader_charge_e": -2.35}, "P": {"coordination": 4.2, "bond_A": 2.362, "bader_charge_e": -2.14}}}, "r²SCAN": {"a_A": 3.294, "c_A": 5.05}, "PBEsol": {"a_A": 3.295, "c_A": 5.027}, "LDA": {"a_A": 3.271, "c_A": 4.979}, "gap_eV": {"r²SCAN+rVV10": 2.19, "r²SCAN": 2.22, "PBEsol": 1.78, "LDA": 1.71, "HSE06": 2.82}, "lowest_sites_found": [{"what": "P", "bonded_sites": ["Al", "Al", "Al", "Sc"]}, {"what": "P", "bonded_sites": ["Al", "Al", "Al", "Sc"]}, {"what": "P", "bonded_sites": ["Al", "Al", "Al", "Sc"]}, {"what": "P", "bonded_sites": ["Al", "Al", "Sc", "Sc"]}]}, "layered hexagonal (held flat)": {"r²SCAN+rVV10": {"a_A": 3.441, "c_A": 4.411, "c_over_a": 1.282, "mean_u": 0.5, "least_and_most_buckling_of_a_column_A": [0.0, 0.0], "volume_per_cation_site_A3": 22.62, "by_element": {"Al": {"coordination": 4.0, "bond_A": 1.955, "bader_charge_e": 2.5}, "Sc": {"coordination": 4.5, "bond_A": 2.135, "bader_charge_e": 1.85}, "N": {"coordination": 4.1, "bond_A": 1.982, "bader_charge_e": -2.36}, "P": {"coordination": 4.7, "bond_A": 2.335, "bader_charge_e": -2.09}}}, "r²SCAN": {"a_A": 3.445, "c_A": 4.422}, "PBEsol": {"a_A": 3.45, "c_A": 4.385}, "LDA": {"a_A": 3.425, "c_A": 4.336}, "gap_eV": {"r²SCAN+rVV10": 1.47, "r²SCAN": 1.5, "PBEsol": 1.1, "LDA": 1.01, "HSE06": 2.1}, "last_filled_and_first_empty_levels'_shifts_from_the_wurtzite_phase_eV": {"HSE06": [0.78, 0.06]}}, "rock salt": {"search": "PET-MAD relaxed 251 starts, of which 251 kept this phase, and r²SCAN+rVV10 refined 17.", "r²SCAN+rVV10": {"a_A": 4.296, "volume_per_cation_site_A3": 19.82, "by_element": {"Al": {"coordination": 5.0, "bond_A": 2.031, "bader_charge_e": 2.5}, "Sc": {"coordination": 5.5, "bond_A": 2.195, "bader_charge_e": 1.88}, "N": {"coordination": 5.2, "bond_A": 2.057, "bader_charge_e": -2.36}, "P": {"coordination": 5.7, "bond_A": 2.41, "bader_charge_e": -2.19}}}, "r²SCAN": {"a_A": 4.305}, "PBEsol": {"a_A": 4.289}, "LDA": {"a_A": 4.253}, "gap_eV": {"r²SCAN+rVV10": 1.34, "r²SCAN": 1.4, "PBEsol": 0.87, "LDA": 0.76, "HSE06": 1.98}, "last_filled_and_first_empty_levels'_shifts_from_the_wurtzite_phase_eV": {"HSE06": [0.89, 0.05]}, "lowest_sites_found": [{"what": "P", "bonded_sites": ["Al", "Al", "Al", "Al", "Al", "Sc"]}, {"what": "P", "bonded_sites": ["Al", "Al", "Al", "Sc", "Sc", "Sc"]}, {"what": "P", "bonded_sites": ["Al", "Al", "Al", "Al", "Al", "Sc"]}, {"what": "P", "bonded_sites": ["Al", "Al", "Al", "Al", "Al", "Sc"]}]}, "zinc blende": {"search": "PET-MAD relaxed 251 starts, of which 251 kept this phase, and r²SCAN+rVV10 refined 18.", "r²SCAN+rVV10": {"a_A": 4.572, "volume_per_cation_site_A3": 23.9, "by_element": {"Al": {"coordination": 3.7, "bond_A": 1.916, "bader_charge_e": 2.46}, "Sc": {"coordination": 3.9, "bond_A": 2.095, "bader_charge_e": 1.88}, "N": {"coordination": 3.8, "bond_A": 1.938, "bader_charge_e": -2.33}, "P": {"coordination": 4.0, "bond_A": 2.3, "bader_charge_e": -2.23}}}, "r²SCAN": {"a_A": 4.579}, "PBEsol": {"a_A": 4.575}, "LDA": {"a_A": 4.538}, "gap_eV": {"r²SCAN+rVV10": 2.16, "r²SCAN": 2.19, "PBEsol": 1.73, "LDA": 1.7, "HSE06": 2.68}, "last_filled_and_first_empty_levels'_shifts_from_the_wurtzite_phase_eV": {"HSE06": [0.05, -0.09]}, "lowest_sites_found": [{"what": "P", "bonded_sites": ["Al", "Al", "Al", "Al"]}, {"what": "P", "bonded_sites": ["Al", "Al", "Al", "Al"]}, {"what": "P", "bonded_sites": ["Al", "Al", "Al", "Al"]}, {"what": "P", "bonded_sites": ["Al", "Al", "Sc", "Sc"]}]}}, "r²SCAN+rVV10_structure_of_the_wurtzite_phase": {"cell_A": [[9.871, 0.0, 0.0], [0.0, 11.398, 0.0], [0.0, 0.0, 10.076]], "fractional_positions": {"Al": "0.9961 0.0044 0.0041; 0.1560 0.2563 0.9955; 0.9956 0.1605 0.2520; 0.1343 0.4062 0.2579; 0.9874 0.0051 0.5070; 0.1223 0.2598 0.5155; 0.9894 0.1690 0.7591; 0.1514 0.4196 0.7530; 0.9962 0.5000 0.0010; 0.9964 0.6668 0.2537; 0.1291 0.9071 0.2626; 0.9877 0.5027 0.5092; 0.1243 0.7582 0.5200; 0.9839 0.6635 0.7552; 0.1500 0.9218 0.7482; 0.3300 0.1963 0.2324; 0.5343 0.3967 0.2708; 0.5392 0.2520 0.5196; 0.3326 0.5017 0.9767; 0.5120 0.7508 0.9904; 0.5364 0.9093 0.2663; 0.5427 0.7556 0.5193; 0.5144 0.9132 0.7476; 0.8363 0.2479 0.0048; 0.6733 0.1584 0.2576; 0.6820 0.0012 0.5098; 0.8334 0.2509 0.5074; 0.6811 0.1640 0.7565; 0.8382 0.4162 0.7573; 0.6696 0.5005 0.9985; 0.8365 0.7495 0.0065; 0.8373 0.9163 0.2584; 0.6851 0.5043 0.5128; 0.8343 0.7524 0.5055; 0.6831 0.6697 0.7611; 0.8396 0.9154 0.7544", "Sc": "0.1490 0.7542 0.9791; 0.3315 0.0018 0.9598; 0.5055 0.2582 0.9886; 0.3331 0.9594 0.4899; 0.3262 0.1728 0.7245; 0.5097 0.4238 0.7355; 0.3318 0.7014 0.2114; 0.3261 0.4663 0.4829; 0.3323 0.6721 0.7281; 0.6749 0.9958 0.9995; 0.8370 0.4090 0.2482; 0.6716 0.6621 0.2447", "N": "0.9906 0.0017 0.1955; 0.1495 0.2512 0.1878; 0.9865 0.1643 0.4441; 0.1269 0.4093 0.4437; 0.9927 0.0085 0.6951; 0.1346 0.2606 0.7000; 0.9953 0.1679 0.9473; 0.1595 0.4220 0.9416; 0.0018 0.5084 0.1898; 0.1369 0.7586 0.1878; 0.9875 0.6634 0.4478; 0.1292 0.9097 0.4514; 0.9942 0.5037 0.6979; 0.1373 0.7573 0.7101; 0.9779 0.6548 0.9404; 0.1468 0.9297 0.9327; 0.5150 0.2441 0.2011; 0.5363 0.4092 0.4630; 0.3330 0.9805 0.7068; 0.5243 0.2437 0.7059; 0.3193 0.1838 0.9379; 0.5043 0.4350 0.9377; 0.5209 0.7666 0.1785; 0.5376 0.9082 0.4543; 0.3156 0.4897 0.6933; 0.5286 0.7520 0.7035; 0.3414 0.6694 0.9544; 0.5089 0.9064 0.9312; 0.6805 0.9991 0.2083; 0.8336 0.2336 0.1933; 0.6805 0.1623 0.4503; 0.8338 0.4142 0.4569; 0.6774 0.0010 0.7013; 0.8334 0.2527 0.6973; 0.6831 0.1693 0.9414; 0.8347 0.4124 0.9507; 0.6651 0.4875 0.1867; 0.8439 0.7573 0.1960; 0.6818 0.6631 0.4539; 0.8356 0.9152 0.4499; 0.6913 0.5123 0.7004; 0.8353 0.7551 0.6954; 0.6755 0.6658 0.9524; 0.8493 0.9074 0.9427", "P": "0.3328 0.9936 0.2119; 0.3297 0.1845 0.4616; 0.3385 0.4846 0.2111; 0.3328 0.6892 0.4608"}}, "run_times": ["one phase's search with PET-MAD, and its r²SCAN+rVV10 relaxations in our DFT code, 6 runs (96 atoms): 803 to 3,640 s each on 8 vCPUs (AMD EPYC, Intel Xeon).", "one route's r²SCAN+rVV10 relaxations and elastic bands in our DFT code, with starts and steps from PET-MAD (96 atoms): 1,458 s on 8 vCPUs (Intel Xeon).", "r²SCAN+rVV10 single points in our DFT code, with a search for lower electronic states and Bader charges (96 atoms): 590 s on 8 vCPUs (AMD EPYC 9755).", "the phases, bands and saddle relaxed again in r²SCAN, in our DFT code, with steps from PET-MAD (96 atoms): 1,268 s on 8 vCPUs (Intel Xeon).", "r²SCAN single points in our DFT code, with a search for lower electronic states (96 atoms): 258 s on 8 vCPUs (AMD EPYC 9755).", "the phases, bands and saddle relaxed again in PBEsol, in our DFT code, with steps from PET-MAD (96 atoms): 414 s on 8 vCPUs (Intel Xeon).", "PBEsol single points in our DFT code, with a search for lower electronic states (96 atoms): 149 s on 8 vCPUs (Intel Xeon).", "the phases, bands and saddle relaxed again in LDA, in our DFT code, with steps from PET-MAD (96 atoms): 759 s on 8 vCPUs (AMD EPYC).", "LDA single points in our DFT code, with a search for lower electronic states (96 atoms): 124 s on 8 vCPUs (AMD EPYC).", "HSE06 single points in our DFT code, with a search for lower electronic states (96 atoms): 78 s on one H100."]}